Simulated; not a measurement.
{"formula": "V2IrPd3", "space_group": "Pmm2", "property": "relaxed structure and formation energy", "method": {"name": "r²SCAN", "program": "dft", "known_error": "On magnetic metals in our tests, it missed measured formation enthalpies by 0.08 eV per atom and volumes by 2% on average. Its competing phases and elements may have used any of our builds. Put on one zero, their energies agreed within 0.13 meV per atom in nine of ten, but about one magnetic run in fifty ended in another state."}, "notes": ["A learned potential took the relaxation's first steps, and DFT finished it. No distortion of lower symmetry was looked for, except any that an order of spins or orbitals brings, so the crystal may be unstable against one.", "The values with spin–orbit coupling rest on a further run, with no atom moved and the spins started along c. All the others leave it out.", "The hull is built from a list of measured and predicted phases of these elements, in the same method. Most of those were relaxed by a learned potential and then loosely by DFT, which in a few left the potential's cell as it was.", "In our tests the cohesive energies of 22 transition metals missed by 0.4 eV per atom on average, and a compound carries its elements' errors in proportion.", "The states at the Fermi level are averaged over about 0.1 eV.", "A label such as V1 counts that element's sites, in the structure's order.", "The formation energy is relative to bcc V, fcc Ir and fcc Pd (ferromagnetic in r²SCAN, unlike the real metal; the moments lower that metal by about 10 meV per Pd atom).", "Our list of phases has no other structure of this formula, so none was compared.", "r²SCAN can give a metal moments that are too large, or that the real one lacks, and can choose the wrong order."], "caution": "Some of these results are doubtful; see the notes after them.", "values": {"formation_energy_eV_per_atom": -0.309, "energy_above_hull_meV_per_atom": 78, "cohesive_energy_eV_per_atom": 5.1, "band_gap_eV": 0.0, "states_at_fermi_level_per_eV_per_atom": 0.73, "unenhanced_sommerfeld_coefficient_mJ_per_K2_per_mol_of_atoms": 1.72, "density_g_per_cm3": 11.92, "volume_Å3_per_atom": 14.24, "magnetic_order": "antiferromagnetic", "kind_of_order_is_decided_in_this_method": false, "net_moment_μB_per_formula_unit": 0.0, "formation_energy_with_spin_orbit_eV_per_atom": -0.307, "band_gap_with_spin_orbit_eV": 0.0, "states_at_fermi_level_with_spin_orbit_per_eV_per_atom": 0.77, "dimensions_of_bonding": 3, "is_polar": true, "nearest_neighbours_Å": {"V–Ir": 2.61, "V–Pd": 2.67, "Ir–Pd": 2.7}, "neighbours": {"V1": "9 Pd (4 at 2.67, 4 at 2.68 and 1 at 2.82 Å), 2 V at 2.75 Å and 1 Ir at 2.84 Å [cuboctahedron]", "V2": "4 Ir at 2.61 Å, 6 Pd (1 at 2.71, 4 at 2.75 and 1 at 2.95 Å) and 2 V at 2.75 Å [cuboctahedron]", "Ir": "5 V (4 at 2.61 and 1 at 2.84 Å), 5 Pd (1 at 2.70 and 4 at 2.76 Å) and 2 Ir at 2.75 Å [cuboctahedron]", "Pd1": "1 Ir at 2.70 Å, 6 Pd (4 at 2.74 and 2 at 2.75 Å) and 5 V (4 at 2.75 and 1 at 2.82 Å) [cuboctahedron]", "Pd2": "5 V (4 at 2.67 and 1 at 2.71 Å), 3 Pd (1 at 2.70 and 2 at 2.75 Å) and 4 Ir at 2.76 Å [cuboctahedron]", "Pd3": "5 V (4 at 2.68 and 1 at 2.95 Å) and 7 Pd (1 at 2.70, 4 at 2.74 and 2 at 2.75 Å) [cuboctahedron]"}, "lowest_mixture_of_other_formulas": [{"formula": "VPd3", "space_group": "I4/mmm", "share_of_atoms": 0.667, "formation_energy_eV_per_atom": -0.278, "structure_is_from": "the Materials Project"}, {"formula": "VIr", "space_group": "Cmmm", "share_of_atoms": 0.333, "formation_energy_eV_per_atom": -0.605, "structure_is_from": "the Materials Project"}], "energy_above_that_mixture_meV_per_atom": 78}, "structure": {"cell": {"a": 2.746, "b": 3.722, "c": 8.362}, "sites": [["V", "1a", 0, 0, 0], ["V", "1d", 0.5, 0.5, 0.4842], ["Ir", "1a", 0, 0, 0.3398], ["Pd", "1a", 0, 0, 0.6622], ["Pd", "1d", 0.5, 0.5, 0.1596], ["Pd", "1d", 0.5, 0.5, 0.837]], "relaxed_in": "r²SCAN", "before_relaxation": {"source": "a calculated one from the Open Quantum Materials Database", "space_group": "Pmm2", "cell": {"a": 2.739, "b": 3.743, "c": 8.366}, "sites": [["V", "1a", 0, 0, 0], ["V", "1d", 0.5, 0.5, 0.4843], ["Ir", "1a", 0, 0, 0.3389], ["Pd", "1a", 0, 0, 0.6618], ["Pd", "1d", 0.5, 0.5, 0.1584], ["Pd", "1d", 0.5, 0.5, 0.839]]}}, "notes_on_the_results": {"notes": ["The magnetic order is undecided, since the lowest states are too close to rank with confidence."]}, "run_times": {"relaxation_and_ground_state": ["The learned potential PET-OMat, first guess at the structure, which DFT may not use (6 atoms): 6 s on 4 vCPUs (AMD EPYC).", "r²SCAN single point, 9 runs (6 atoms): from 12 s (96 k-points, spin-polarised) to 57 s (1,050 k-points, spin-polarised) on 4 vCPUs, summing to 4.0 min.", "r²SCAN single point, 9 runs (spin-polarised): from 16 s (12 atoms, 252 k-points, light settings) to 79 s (24 atoms, 300 k-points) on 16 vCPUs, summing to 6.0 min.", "r²SCAN relaxation, 6 runs (spin-polarised): from 17 s (6 atoms, 1,050 k-points, 4 steps) to 2.2 min (24 atoms, 300 k-points, 4 steps) on 16 vCPUs (AMD EPYC), summing to 5.7 min.", "r²SCAN single point, 4 runs (spin-polarised, light settings): from 37 s (12 atoms, 288 k-points) to 3.4 min (24 atoms, 144 k-points) on 16 vCPUs (AMD EPYC), summing to 5.8 min.", "r²SCAN single point with band energies (24 atoms, 288 k-points, bands at 150 k-points, spin-polarised): 2.4 min on 16 vCPUs (AMD EPYC).", "r²SCAN single point with density of states (24 atoms, 64 k-points, 512-point k-mesh for the density of states, spin-polarised): 77 s on 16 vCPUs (AMD EPYC).", "r²SCAN+SOC single point with density of states (24 atoms, 64 k-points, 512-point k-mesh for the density of states): 2.9 min on 16 vCPUs (AMD EPYC).", "Together these used 6.7 vCPU-hours."]}}